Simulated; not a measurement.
{"formula": "SrFe12O19", "space_group": "P6_3/mmc", "property": "a calculation that gave no result", "of": "relaxed structure and ground state", "method": {"name": "optB88-vdW", "program": "VASP 6.6.1", "in_general": "The crystal is relaxed with density functional theory in VASP, a plane-wave PAW code, using optB88-vdW, a nonlocal van der Waals functional, with spin. DFT starts from a learned potential's guess (PET-MAD or PET-OMat) where that lies near the starting structure, and from the starting structure too where the guess goes far. A few collinear magnetic orders are tried wherever a moment survives, and the relaxation keeps the starting symmetry unless such an order lowers it. All this is at 0 K, for perfectly ordered crystals, without zero-point energy, spin–orbit coupling or a Hubbard U. VASP gives the energies, forces and stresses, and our own optimiser moves the atoms and the cell, with the stress corrected for the finite cutoff."}, "notes": ["Its times may leave out other runs that it had begun."], "structure": {"relaxed_in": null, "starting_structure": "a measured one from the Crystallography Open Database", "before_relaxation": {"space_group": "P6_3/mmc", "cell": {"a": 5.886, "c": 23.054}, "sites": [["Sr", "2c", "1/3", "2/3", 0.25], ["Fe", "2a", 0, 0, 0], ["Fe", "2b", 0, 0, 0.25], ["Fe", "4f", "1/3", "2/3", 0.5258], ["Fe", "4f", "1/3", "2/3", 0.6902], ["Fe", "12k", 0.1674, 0.3348, 0.1091], ["O", "4e", 0, 0, 0.1527], ["O", "4f", "1/3", "2/3", 0.0602], ["O", "6h", 0.8185, 0.637, 0.25], ["O", "12k", 0.1596, 0.3192, 0.5553], ["O", "12k", 0.4871, 0.9742, 0.1533]]}}, "notes_on_the_results": {"notes": ["It was stopped before it finished."]}, "run_times": {"this_calculation": ["The learned potential PET-OMat, first guess at the structure, which DFT may not use (64 atoms): 16 s on 4 vCPUs (Intel Xeon).", "VASP, optB88-vdW single point (64 atoms, 9 k-points, spin-polarised, light settings): 3.1 h on 32 vCPUs (Intel Xeon).", "The learned potential PET-OMat, finite-difference Hessian to precondition DFT's relaxation (64 atoms): 12 s on 4 vCPUs (Intel Xeon).", "VASP, optB88-vdW relaxation, unfinished (64 atoms, 50 k-points, spin-polarised): 10 h on 32 vCPUs (Intel Xeon).", "Together these used 420 vCPU-hours."]}}